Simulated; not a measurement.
{"formula": "CsRbPdCl4", "space_group": "Pmmm", "property": "orbital make-up of the electronic states", "method": {"name": "r²SCAN+rVV10, with Löwdin's projections of the states", "program": "our DFT code", "known_error": "In our tests on 61 crystals, our DFT code and VASP agreed within 0.05 eV on a centre and 1 point on a share nine times in ten, but another choice of orbitals often changes a share by 10 to 60% of itself, and typically moves a centre by 0.1 eV, or by 0.3 for an early metal's d and 0.7 for a metal's p."}, "notes": ["Our DFT code projects the states on free atoms' orbitals, made orthogonal by Löwdin's method, and our own script averages over energy, so counts and shares are approximate.", "A shell's centre is the mean energy of the middle 80% of its filled states, over all its element's atoms, and its marks are the means around their 10% and 90% points. Its count includes its share of the bonds, so a formally empty shell has one too.", "Energies are from the valence-band top, and states are counted down to −12 eV, or −17 for Cs 5p, Rb 4p and Cl 3p. A shell may have gaps between its marks, so its centre is a mean and needn't be a level. Weight in a distant band can pull a mark far out, and the centre too.", "The shares of the highest filled and the lowest empty state are means over any states that are degenerate with them. Those within 0.3 eV can differ, since a flatter band nearby can outweigh that state.", "The rest of the states lies in shells that aren't named, such as most elements' outer s, or in no orbital, as between the atoms. Most metals' empty p shells aren't projected on, so their neighbours' counts and shares take in part of that weight.", "The empty d shell of Cs isn't projected on, so the other atoms' shares take in part of that weight.", "These states are calculated without spin–orbit coupling, which would split Cs 5p and Rb 4p.", "The remaining notes are on the crystal's structure and ground state.", "In our tests on compounds of Rh, Ir, Pd, Pt or Au with oxygen or a halogen, the gap in r²SCAN+rVV10 was typically 30 to 50% narrower than HSE06's, which may itself be too wide."], "structure": {"cell": {"a": 4.397, "b": 7.119, "c": 7.533}, "sites": [["Cs", "1a", 0, 0, 0], ["Rb", "1g", 0, 0.5, 0.5], ["Pd", "1d", 0.5, 0, 0.5], ["Cl", "4v", 0.5, 0.2318, 0.2836]], "relaxed_in": "r²SCAN+rVV10", "starting_structure": "a calculated one from the Open Quantum Materials Database"}, "values": {"filled_shells": {"Cs 5p": {"electrons_per_atom": 6.0, "centre_eV": -6.64, "lower_mark_eV": -6.8, "upper_mark_eV": -6.1}, "Rb 4p": {"electrons_per_atom": 6.0, "centre_eV": -9.13, "lower_mark_eV": -9.2, "upper_mark_eV": -9.1}, "Pd 4d": {"electrons_per_atom": 8.8, "centre_eV": -1.37, "lower_mark_eV": -4.0, "upper_mark_eV": -0.1}, "Cl 3p": {"electrons_per_atom": 5.6, "centre_eV": -2.1, "lower_mark_eV": -3.9, "upper_mark_eV": -0.5}}, "shares_within_0.3_eV_of_the_valence_band_top_percent": {"Pd 4d": 63, "Cl 3p": 34, "the rest": 3}, "shares_within_0.3_eV_of_the_conduction_band_bottom_percent": {"Cl 3p": 48, "Pd 4d": 46, "the rest": 6}, "shares_of_the_highest_filled_state_percent": {"Pd 4d": 56, "Cl 3p": 43, "the rest": 1}, "shares_of_the_lowest_empty_state_percent": {"Pd 4d": 46, "Cl 3p": 46, "the rest": 8}}, "ground_state": {"method": "r²SCAN+rVV10", "program": "our DFT code", "energy_above_hull_meV_per_atom": 9, "magnetic_order": "none"}, "notes_on_the_results": {"notes": ["The highest energy at which Cs 5p holds most of the states is −6.38 eV, and the next band begins 2.05 eV above that. The highest energy at which Rb 4p holds most of the states is −9.03 eV, and the next band begins 2.05 eV above that."]}, "run_times": {"this_property": ["Our DFT code, r²SCAN+rVV10 single point with density of states (7 atoms, 96 k-points, 832-point k-mesh for the density of states): 17 s on 16 vCPUs (Intel Xeon)."]}}